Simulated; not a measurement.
{"formula": "C11H8ClN5O7", "space_group": "P-1", "property": "spin–orbit splittings at the band edges", "method": {"name": "r²SCAN with spin–orbit coupling", "program": "dft", "known_error": "In our tests on 11 semiconductors with no atom heavier than tellurium, r²SCAN's split-off energies were typically 5% under the measured ones (in Carrier and Wei, arXiv:cond-mat/0403409), while its gaps are usually too narrow, and its spin splittings have had only one test against measurement (Sakano et al., arXiv:1205.3005)."}, "notes": ["The bands, and so the gap, were made self-consistent with spin–orbit coupling, with no atom moved.", "The crystal has an inversion, which with time reversal keeps every level twofold, so no band's spins are split.", "Coordinates of k are in the reciprocal axes of the conventional cell."], "caution": "The crystal's structure or ground state is in some doubt; see the notes after the results.", "values": {"r²SCAN_gap_without_the_coupling_eV": 1.68, "r²SCAN_gap_with_the_coupling_eV": 1.68, "valence_top_at": "zone-boundary point k = (0, 0, 0.5)", "conduction_bottom_at": "Γ", "valence_spin_splitting_meV": 0, "valence_spin_splitting_coefficient_α_eV_Å": 0, "conduction_spin_splitting_meV": 0, "conduction_spin_splitting_coefficient_α_eV_Å": 0}, "structure": {"cell": {"a": 6.996, "b": 8.116, "c": 12.019, "alpha": 96.36, "beta": 106.28, "gamma": 92.51}, "sites": [["C", "2i", 0.0277, 0.3782, 0.1217], ["C", "2i", 0.0351, 0.8178, 0.0496], ["C", "2i", 0.1044, 0.2631, 0.0524], ["C", "2i", 0.2335, 0.7845, 0.0787], ["C", "2i", 0.243, 0.995, 0.5702], ["C", "2i", 0.2527, 0.0755, 0.678], ["C", "2i", 0.2728, 0.0906, 0.4861], ["C", "2i", 0.2773, 0.2547, 0.7106], ["C", "2i", 0.2977, 0.6683, 0.0072], ["C", "2i", 0.2983, 0.2621, 0.5077], ["C", "2i", 0.2972, 0.3427, 0.6148], ["H", "2i", 0.0159, 0.0915, 0.8943], ["H", "2i", 0.2127, 0.4996, 0.8574], ["H", "2i", 0.2229, 0.8604, 0.5527], ["H", "2i", 0.318, 0.3331, 0.4405], ["H", "2i", 0.3376, 0.849, 0.1571], ["H", "2i", 0.3417, 0.1405, 0.0338], ["H", "2i", 0.3877, 0.27, 0.1628], ["H", "2i", 0.4503, 0.6357, 0.0238], ["O", "2i", 0.0928, 0.8622, 0.7355], ["O", "2i", 0.2207, 0.8603, 0.3496], ["O", "2i", 0.2713, 0.3183, 0.8088], ["O", "2i", 0.3068, 0.5906, 0.5397], ["O", "2i", 0.3312, 0.0925, 0.3075], ["O", "2i", 0.35, 0.5999, 0.7258], ["O", "2i", 0.346, 0.0011, 0.864], ["N", "2i", 0.1648, 0.5911, 0.9103], ["N", "2i", 0.2291, 0.9725, 0.7651], ["N", "2i", 0.275, 0.0097, 0.374], ["N", "2i", 0.3004, 0.2369, 0.0801], ["N", "2i", 0.3188, 0.5217, 0.6277], ["Cl", "2i", 0.1719, 0.4849, 0.2502]], "relaxed_in": "r²SCAN+rVV10", "starting_structure": "a measured one from the Crystallography Open Database"}, "ground_state": {"method": "r²SCAN+rVV10", "program": "dft", "energy_above_hull_meV_per_atom": 513, "magnetic_order": "none"}, "notes_on_the_results": {"notes": ["Without the coupling, neither edge is a threefold level that lies clear of the other bands, so no split-off energy is given.", "The remaining notes are on the crystal's structure and ground state.", "Its volume ends 6% smaller than in the measured structure from which it began. The calculation leaves out thermal and zero-point expansion.", "In our tests on crystals of molecules, so narrow a gap in r²SCAN+rVV10 was typically 25 to 40% narrower than HSE06's, which may itself be too narrow."]}, "run_times": {"this_property": ["r²SCAN single point, 2 runs (64 atoms): 6 s (18 k-points) and 17 s (72 k-points) on 16 vCPUs (AMD EPYC).", "r²SCAN single point with band energies, 2 runs (64 atoms, 18 k-points): 15 s (bands at 30 k-points) and 34 s (bands at 95 k-points) on 16 vCPUs (AMD EPYC).", "r²SCAN+SOC single point with band energies (64 atoms, 18 k-points, with a search for the band edges over many further k-points): 26 s on 16 vCPUs (AMD EPYC).", "Together these used 26 vCPU-minutes."]}}